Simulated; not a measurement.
{"molecule": "Zr(NMe2)(OH)3", "what": "How (dimethylamido)trihydroxozirconium ionises, takes up an electron and breaks into ions, in the gas", "formula": "C2H9NO3Zr", "ligands": {"NMe2": "dimethylamido", "OH": "hydroxo"}, "about": "Each species is calculated as one molecule in vacuum, in its lowest form found. Molecules are chosen to fill series, and some have never been made.", "series": ["The ions of M(NMe2)(OH)3, in the gas", "The ions of Zr(OH)3X, in the gas", "The ions of Zr(NMe2)X3, in the gas", "The ions of Zr(NMe2)₄₋ₙ(OH)ₙ, in the gas", "The ions of Zr(NMe2)(OH)ₙ, in the gas", "Ions by the loss of NMe2 from M(NMe2)(OH)3, in the gas", "Ions by the loss of X from Zr(OH)3X, in the gas", "Ions by the loss of NMe2 from Zr(NMe2)X3, in the gas", "Ions by the loss of NMe2 from Zr(NMe2)₄₋ₙ(OH)ₙ, in the gas", "Ions by the loss of NMe2 from Zr(NMe2)(OH)ₙ, in the gas", "Ions by the loss of OH from M(NMe2)(OH)3, in the gas", "Ions by the loss of OH from Zr(OH)3X, in the gas", "Ions by the loss of X from Zr(NMe2)X3, in the gas", "Ions by the loss of OH from Zr(NMe2)₄₋ₙ(OH)ₙ, in the gas", "Ions by the loss of OH from Zr(NMe2)(OH)ₙ, in the gas"], "method": {"program": "PySCF 2.15.1, with density fitting. Our own code converges most of its orbitals, by direct minimisation, moves the atoms, and does some of its sums in a faster order.", "structures": "Relaxed in ωB97X-D3(BJ) and def2-TZVP (def2-SVP on C and H past 12 atoms), with core potentials beyond Kr, and with diffuse s and p functions for an anion. Differences of its forces gave the harmonic vibrations. Hirshfeld's charges and spins rest on spherical, spin-restricted Hartree–Fock atoms in their ground configurations, with fractional fillings.", "search": "A neutral's shapes, conformers and spins were searched with the learned potential OrbMol-v2, and then with DFT. Each ion was relaxed in its likely spins, first in def2-SVP, from the neutral's structure, from forms that the potential proposed and, with up to 8 atoms, from stretched and bent ones. NMe2⁺ also started with a hydrogen moved on to the radical's N, O or S. An ion is given in the lowest form that any start reached, even if its bonds changed. Other isomers weren't searched for, and may lie lower. For Zr(NMe2)(OH)2⁻, a low form with other bonds that the search had passed over was then tried in ωB97M-V. Whatever its spin, such a further form is given only if, with the shared terms, it's over 0.05 eV below the first in ωB97M-V, and below it in another functional too.", "energies": "Differences of single points on those structures, with all electrons and scalar relativity (X2C), in x2c-TZVPPall with diffuse s, p and d functions (on H, x2c-TZVPall with a diffuse s). Each electronic state is the lowest found in ωB97X-D3(BJ), and the other methods start from it. Open shells are unrestricted, and so is a singlet where that was found to lower it. The main method is ωB97M-V, whose VV10 term is added after convergence, and B2GP-PLYP is a double hybrid. Each species has the spin that is lowest in ωB97M-V, unless all three other functionals put another lower. PBE0, and r²SCAN more so, tend to spread a hole or an extra electron too widely, which makes such ions too stable. An anion counts only if it holds its electron, in ωB97M-V and at its own structure, since the energy of one that doesn't depends on the basis.", "CCSD(T)": "On BHandHLYP's determinant of the same state, in x2c-QZVPPall with diffuse s to f functions (on H, x2c-TZVPPall with diffuse s and p). The empty orbitals are cut to the natural ones with fillings over about 10⁻⁴, and MP2 adds the rest. The valence is correlated, with the outer core of groups 1 to 12 and the filled d shell of groups 13 and 14. It isn't extrapolated to a complete basis.", "shared_terms": "Every method's value includes the same spin–orbit shift, from two-component X2C with Boettger's screening, in a split-valence basis, with 30% exact and 70% non-collinear Slater exchange, whose spin part is scaled where a transition metal's spin would otherwise change. In tests that scaling itself lowered a state by up to 0.14 eV (2% of an ionisation energy), and which states had it isn't recorded. The shift can also miss much of a degenerate level's lowering, which matters most in small radicals of heavy metals. Adiabatic values and thresholds are for 0 K, with the same unscaled zero-point energies. Vertical ones have none. An affinity is positive where the anion lies below the neutral.", "neutrals_whose_search_was_refined_in_PBE0-D3(BJ)_in_dft": ["Zr(NMe2)(OH)3", "Zr(OH)3", "NMe2", "Zr(NMe2)(OH)2", "OH"]}, "checks_against_measurements": ["On 24 measured vertical ionisation energies of transition metals' compounds (d⁰ and d¹⁰ halides and oxides, metallocenes and two carbonyls), ωB97M-V is off by a mean of 0.22 eV (2.3%), which passes the limit of 5% that was set beforehand, as do its trends. It had no case like this one, so this counts as unchecked.", "On 23 measured adiabatic ionisation energies of transition metals' compounds (small oxides, carbonyls, Cp compounds and three monofluorides), ωB97M-V is off by a mean of 0.22 eV (2.9%), which passes the limit of 5% that was set beforehand, as do its trends. It had no case like this one, so this counts as unchecked.", "On 16 measured thresholds of dissociative ionisation (of halomethanes, three hydrides and three carbonyls), ωB97M-V is off by a mean of 0.25 eV (2.1%), which passes the limit of 3% that was set beforehand, as do its trends. It had no case like this one, so this counts as unchecked.", "Vertical affinities and the other thresholds have no check of their own."], "check_of_the_search": "120 of these molecules, of up to 25 atoms, were drawn at random and calculated again from other starts, with twice the search. Of 63 main-group ones, 59 kept their ionisation energies and adiabatic affinity within 0.05 eV (about 0.5% of an ionisation energy), and in 1 a value changed by over 0.2 eV or only one search found the ion. Of 57 with a transition metal, 54 kept their ionisation energies and adiabatic affinity within 0.05 eV (about 0.5% of an ionisation energy), and in none a value changed by over 0.2 eV or only one search found the ion.", "check_in_a_second_code": "Psi4 1.11 repeated ωB97M-V's single points for 56 small molecules drawn at random, from its own first guess and with no search for the electronic state. Of 99 adiabatic ionisation energies and affinities, 88 agree within 0.02 eV (about 0.2% of an ionisation energy, or 1% of an affinity), and 9 differ by over 0.1 eV. In 8 of those Psi4's total energies are the higher, as they would be if it stopped in a higher state. The median difference is 0.3 meV. ", "ionisation": {"vertical_ionisation_energy": {"eV": {"ωB97M-V": 8.02, "PBE0-D3(BJ)": 7.88, "r²SCAN-D4": 7.76, "B2GP-PLYP-D3(BJ)": 8.04, "CCSD(T)": 8.14}, "agreement": "They agree on its sign, and span 0.38 eV (5% of ωB97M-V's).", "of_which_eV": {"spin–orbit": 0.0}}, "adiabatic_ionisation_energy": {"eV": {"ωB97M-V": 7.33, "PBE0-D3(BJ)": 7.22, "r²SCAN-D4": 7.15, "B2GP-PLYP-D3(BJ)": 7.36, "CCSD(T)": 7.45}, "agreement": "They agree on its sign, and span 0.30 eV (4% of ωB97M-V's).", "of_which_eV": {"zero-point": 0.01, "spin–orbit": 0.0}}, "the_ion's_relaxation_from_the_neutral's_structure_in_ωB97M-V_eV": -0.69, "the_orbital_that_is_emptied_in_ωB97M-V": {"percent_on": {"N 2p": 67, "H 1s": 17, "Zr 4d": 7}, "rms_radius_Å": 1.6, "without_that_electron_it_is_a": "doublet"}}, "attachment": {"notes": ["At the neutral's structure, Zr(NMe2)(OH)3⁻ isn't bound in these calculations, so no vertical affinity is given.", "No form of Zr(NMe2)(OH)3⁻ was found that holds its electron and lies less than 1 eV above Zr(NMe2)(OH)3, in ωB97X-D3(BJ) and without zero-point energy."]}, "breaking": {"a_threshold_is": "The least energy that an electron has to bring, for two parts at rest in their lowest forms. An ion can appear later than that, since no barrier or rate of breaking is calculated, and attachment happens only at the molecule's resonances, which aren't calculated either. A negative threshold means that the step gives out energy. To break a bond into neutrals or an ion pair, an electron usually has to excite the molecule first, which can take several eV more than the energy given. Only the breaks that are listed were calculated, and another, such as one within a ligand or the loss of H2 or HX, may need less.", "breaks": [{"parts": [{"species": "Zr(OH)3", "name": "trihydroxozirconium", "spins": {"Zr(OH)3": "doublet", "Zr(OH)3⁺": "singlet", "Zr(OH)3⁻": "singlet"}, "in_ωB97M-V_eV": {"adiabatic ionisation energy": 6.32, "adiabatic electron affinity": 0.22}}, {"species": "NMe2", "name": "dimethylaminyl radical", "spins": {"NMe2": "doublet", "NMe2⁺": "singlet", "NMe2⁻": "singlet"}, "in_ωB97M-V_eV": {"adiabatic ionisation energy, to NMe2⁺ (rearranged)": 5.76, "adiabatic electron affinity": 0.47}, "notes": ["NMe2⁺ has 1 stretched or broken C–H bond (1.97 Å) and 1 new N–H contact at a bonding distance (1.02 Å).", "In the search's def2-SVP, the lowest form with the neutral's bonds is a triplet 3.2 eV higher, which may not be a minimum."]}], "thresholds": [{"bond dissociation energy at 0 K": "Zr(NMe2)(OH)3 → Zr(OH)3 + NMe2", "eV": {"ωB97M-V": 3.65, "PBE0-D3(BJ)": 3.55, "r²SCAN-D4": 3.46, "B2GP-PLYP-D3(BJ)": 3.74, "CCSD(T)": 3.75}, "agreement": "They agree on its sign, and span 0.29 eV (8% of ωB97M-V's).", "of_which_eV": {"zero-point": -0.1, "spin–orbit": 0.0}}, {"dissociative ionisation": "e⁻ + Zr(NMe2)(OH)3 → Zr(OH)3⁺ + NMe2 + 2 e⁻", "eV": {"ωB97M-V": 9.97, "PBE0-D3(BJ)": 9.88, "r²SCAN-D4": 9.79, "B2GP-PLYP-D3(BJ)": 10.1, "CCSD(T)": 10.14}, "agreement": "They agree on its sign, and span 0.35 eV (4% of ωB97M-V's).", "of_which_eV": {"zero-point": -0.05, "spin–orbit": 0.0}, "dissociation_energy_of_Zr(NMe2)(OH)3⁺_into_these_in_ωB97M-V_eV": 2.64}, {"dissociative ionisation": "e⁻ + Zr(NMe2)(OH)3 → Zr(OH)3 + NMe2⁺ (rearranged) + 2 e⁻", "eV": {"ωB97M-V": 9.4, "PBE0-D3(BJ)": 9.44, "r²SCAN-D4": 9.45, "B2GP-PLYP-D3(BJ)": 9.47, "CCSD(T)": 9.48}, "agreement": "They agree on its sign, and span 0.08 eV (1% of ωB97M-V's).", "of_which_eV": {"zero-point": 0.05, "spin–orbit": 0.0}, "dissociation_energy_of_Zr(NMe2)(OH)3⁺_into_these_in_ωB97M-V_eV": 2.07}, {"dissociative attachment": "e⁻ + Zr(NMe2)(OH)3 → Zr(OH)3⁻ + NMe2", "eV": {"ωB97M-V": 3.42, "PBE0-D3(BJ)": 3.34, "r²SCAN-D4": 3.28, "B2GP-PLYP-D3(BJ)": 3.46, "CCSD(T)": 3.37}, "agreement": "They agree on its sign, and span 0.18 eV (5% of ωB97M-V's).", "of_which_eV": {"zero-point": -0.17, "spin–orbit": 0.0}}, {"dissociative attachment": "e⁻ + Zr(NMe2)(OH)3 → Zr(OH)3 + NMe2⁻", "eV": {"ωB97M-V": 3.18, "PBE0-D3(BJ)": 3.15, "r²SCAN-D4": 3.06, "B2GP-PLYP-D3(BJ)": 3.28, "CCSD(T)": 3.24}, "agreement": "They agree on its sign, and span 0.22 eV (7% of ωB97M-V's).", "of_which_eV": {"zero-point": -0.18, "spin–orbit": 0.0}}, {"ion pair": "e⁻ + Zr(NMe2)(OH)3 → Zr(OH)3⁻ + NMe2⁺ (rearranged) + e⁻", "eV": {"ωB97M-V": 9.18, "PBE0-D3(BJ)": 9.22, "r²SCAN-D4": 9.27, "B2GP-PLYP-D3(BJ)": 9.2, "CCSD(T)": 9.1}, "agreement": "They agree on its sign, and span 0.17 eV (2% of ωB97M-V's).", "of_which_eV": {"zero-point": -0.02, "spin–orbit": 0.0}}]}, {"parts": [{"species": "Zr(NMe2)(OH)2", "name": "(dimethylamido)dihydroxozirconium", "spins": {"Zr(NMe2)(OH)2": "doublet", "Zr(NMe2)(OH)2⁺": "singlet", "Zr(NMe2)(OH)2⁻": "singlet"}, "in_ωB97M-V_eV": {"adiabatic ionisation energy": 5.85, "adiabatic electron affinity": 0.17}}, {"species": "OH", "name": "hydroxyl radical", "spins": {"OH": "doublet", "OH⁺": "triplet", "OH⁻": "singlet"}, "in_ωB97M-V_eV": {"adiabatic ionisation energy": 12.98, "adiabatic electron affinity": 1.7}}], "thresholds": [{"bond dissociation energy at 0 K": "Zr(NMe2)(OH)3 → Zr(NMe2)(OH)2 + OH", "eV": {"ωB97M-V": 5.35, "PBE0-D3(BJ)": 5.17, "r²SCAN-D4": 5.18, "B2GP-PLYP-D3(BJ)": 5.35, "CCSD(T)": 5.36}, "agreement": "They agree on its sign, and span 0.19 eV (4% of ωB97M-V's).", "of_which_eV": {"zero-point": -0.09, "spin–orbit": 0.0}}, {"dissociative ionisation": "e⁻ + Zr(NMe2)(OH)3 → Zr(NMe2)(OH)2⁺ + OH + 2 e⁻", "eV": {"ωB97M-V": 11.2, "PBE0-D3(BJ)": 11.03, "r²SCAN-D4": 11.06, "B2GP-PLYP-D3(BJ)": 11.19, "CCSD(T)": 11.26}, "agreement": "They agree on its sign, and span 0.23 eV (2% of ωB97M-V's).", "of_which_eV": {"zero-point": -0.04, "spin–orbit": 0.0}, "dissociation_energy_of_Zr(NMe2)(OH)3⁺_into_these_in_ωB97M-V_eV": 3.87}, {"dissociative ionisation": "e⁻ + Zr(NMe2)(OH)3 → Zr(NMe2)(OH)2 + OH⁺ + 2 e⁻", "eV": {"ωB97M-V": 18.33, "PBE0-D3(BJ)": 18.13, "r²SCAN-D4": 18.17, "B2GP-PLYP-D3(BJ)": 18.28, "CCSD(T)": 18.28}, "agreement": "They agree on its sign, and span 0.20 eV (1% of ωB97M-V's).", "of_which_eV": {"zero-point": -0.13, "spin–orbit": 0.0}, "dissociation_energy_of_Zr(NMe2)(OH)3⁺_into_these_in_ωB97M-V_eV": 10.99}, {"dissociative attachment": "e⁻ + Zr(NMe2)(OH)3 → Zr(NMe2)(OH)2⁻ + OH", "eV": {"ωB97M-V": 5.18, "PBE0-D3(BJ)": 5.03, "r²SCAN-D4": 5.05, "B2GP-PLYP-D3(BJ)": 5.08, "CCSD(T)": 4.99}, "agreement": "They agree on its sign, and span 0.19 eV (4% of ωB97M-V's).", "of_which_eV": {"zero-point": -0.15, "spin–orbit": 0.0}}, {"dissociative attachment": "e⁻ + Zr(NMe2)(OH)3 → Zr(NMe2)(OH)2 + OH⁻", "eV": {"ωB97M-V": 3.64, "PBE0-D3(BJ)": 3.6, "r²SCAN-D4": 3.56, "B2GP-PLYP-D3(BJ)": 3.62, "CCSD(T)": 3.58}, "agreement": "They agree on its sign, and span 0.08 eV (2% of ωB97M-V's).", "of_which_eV": {"zero-point": -0.09, "spin–orbit": 0.0}}, {"ion pair": "e⁻ + Zr(NMe2)(OH)3 → Zr(NMe2)(OH)2⁺ + OH⁻ + e⁻", "eV": {"ωB97M-V": 9.5, "PBE0-D3(BJ)": 9.46, "r²SCAN-D4": 9.44, "B2GP-PLYP-D3(BJ)": 9.45, "CCSD(T)": 9.48}, "agreement": "They agree on its sign, and span 0.06 eV (1% of ωB97M-V's).", "of_which_eV": {"zero-point": -0.04, "spin–orbit": 0.0}}]}], "notes": ["In ωB97M-V the lowest dissociative ionisation here is e⁻ + Zr(NMe2)(OH)3 → Zr(OH)3 + NMe2⁺ (rearranged) + 2 e⁻, at 9.40 eV. It's the lowest in the other methods too.", "Of the thresholds given, the lowest whose ion keeps its own bonds is e⁻ + Zr(NMe2)(OH)3 → Zr(OH)3⁺ + NMe2 + 2 e⁻, at 9.97 eV.", "In ωB97M-V the lowest dissociative attachment here is e⁻ + Zr(NMe2)(OH)3 → Zr(OH)3 + NMe2⁻, at 3.18 eV. It's the lowest in the other methods too."]}, "structures": [{"species": "Zr(NMe2)(OH)3", "spin": "singlet", "in_ωB97X-D3(BJ)": {"parts": [{"part": "Zr", "count": 1, "Hirshfeld_charge_e": 0.82}, {"part": "NMe2", "count": 1, "distances_Å": {"Zr–N": 2.03}, "Hirshfeld_charge_e": -0.14}, {"part": "OH", "count": 3, "distances_Å": {"Zr–O": 1.95}, "Hirshfeld_charge_e": -0.23}], "angles_degrees": {"N–Zr–O": [107, 110], "O–Zr–O": [109, 115]}, "zero_point_energy_eV": 3.229, "atoms_Å": "Zr 0.000 0.000 0.000; C 2.420 1.703 -0.891; N 0.983 1.513 -0.930; C 0.298 2.498 -1.743; H 2.891 0.942 -0.248; H 2.688 2.697 -0.481; H 2.874 1.625 -1.898; H 0.631 2.466 -2.799; H -0.790 2.321 -1.729; H 0.470 3.527 -1.370; O -0.204 -1.513 -1.214; H -0.087 -1.957 -2.052; O 1.105 -0.537 1.505; H 1.407 -1.045 2.255; O -1.764 0.672 0.465; H -2.675 0.660 0.754"}}, {"species": "Zr(NMe2)(OH)3⁺", "spin": "doublet", "⟨S²⟩_in_ωB97M-V": 0.75, "starts_relaxed": {"by the learned potential": 36, "by DFT": 3}, "in_ωB97X-D3(BJ)": {"parts": [{"part": "Zr", "count": 1, "Hirshfeld_charge_e": 0.97, "Hirshfeld_spin": 0.03}, {"part": "NMe2", "count": 1, "distances_Å": {"Zr–N": 2.252}, "Hirshfeld_charge_e": 0.47, "Hirshfeld_spin": 0.95}, {"part": "OH", "count": 3, "distances_Å": {"Zr–O": 1.897}, "Hirshfeld_charge_e": -0.15, "Hirshfeld_spin": 0.01}], "angles_degrees": {"N–Zr–O": [102, 103, 104], "O–Zr–O": [114, 115, 116]}, "zero_point_energy_eV": 3.235, "atoms_Å": "Zr 0.000 0.000 0.000; C 2.651 0.981 -1.522; N 1.253 1.289 -1.357; C 0.756 2.410 -2.111; H 2.949 0.132 -0.891; H 3.262 1.865 -1.263; H 2.854 0.742 -2.582; H 0.938 2.241 -3.189; H -0.316 2.560 -1.932; H 1.314 3.322 -1.830; O 0.040 -1.679 -0.883; H -0.061 -2.581 -1.195; O 0.964 0.047 1.634; H 1.297 -0.024 2.532; O -1.688 0.870 0.016; H -2.596 1.146 0.168"}}], "run_times": ["ωB97X-D3(BJ) relaxations of a neutral species, with its vibrations, and its single points in four functionals and with spin–orbit coupling, and its ions at that structure, its Hartree–Fock orbitals and its dipole in small fields, in PySCF, 2 runs (14 to 16 atoms): 726 to 1,320 s each on 8 vCPUs (AMD EPYC).", "CCSD(T) in a quadruple-zeta basis, in PySCF, 3 runs (16 atoms): 1,291 to 8,015 s each on 32 vCPUs (AMD EPYC, Intel Xeon).", "search over the ions' shapes, conformers and spins, with the learned potential OrbMol-v2, 4 runs (7 to 16 atoms): 44 to 116 s each on 4 vCPUs (AMD EPYC).", "ωB97X-D3(BJ) relaxations of a cation, with its vibrations, and its single points in four functionals and with spin–orbit coupling, in PySCF, 2 runs (14 to 16 atoms): 488 to 756 s each on 8 vCPUs (AMD EPYC).", "ωB97X-D3(BJ) relaxations of an anion, in PySCF (16 atoms): 1,270 s on 8 vCPUs (AMD EPYC).", "ωB97X-D3(BJ) relaxations of a neutral species, with its vibrations, and its single points in four functionals and with spin–orbit coupling, and its ions at that structure, its Hartree–Fock orbitals and its dipole in small fields, in PySCF, 3 runs (2 to 9 atoms): 21 to 592 s each on 4 vCPUs (AMD EPYC).", "CCSD(T) in a quadruple-zeta basis, in PySCF, 12 runs (7 to 14 atoms): 53 to 5,330 s each on 16 vCPUs (AMD EPYC, Intel Xeon).", "ωB97X-D3(BJ) relaxations of a cation, with its vibrations, and its single points in four functionals and with spin–orbit coupling, in PySCF, 3 runs (2 to 9 atoms): 16 to 269 s each on 4 vCPUs (AMD EPYC, Intel Xeon).", "ωB97X-D3(BJ) relaxations of an anion, with its vibrations, and its single points in four functionals and with spin–orbit coupling, in PySCF, 4 runs (2 to 14 atoms): 16 to 953 s each on 4 vCPUs (AMD EPYC).", "CCSD(T) in a quadruple-zeta basis, in PySCF, 6 runs (2 to 9 atoms): 8 to 250 s each on 4 vCPUs (AMD EPYC, Intel Xeon).", "ωB97X-D3(BJ) relaxations of an anion, with its vibrations, and its single points in four functionals and with spin–orbit coupling, in PySCF (14 atoms): 1,282 s on 8 vCPUs (AMD EPYC)."]}